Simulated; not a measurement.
{"formula": "CuSbTeO6", "space_group": "P-31c", "property": "Bader charges", "method": {"name": "r²SCAN+U (U = 3 eV on Cu), with Bader's analysis of the density", "program": "our DFT code", "known_error": "In our tests on over 100 crystals, our DFT code's and VASP's mean charges of an element differed by 0.01 e in the median, and by about 0.3 e at most, in perchlorates, where our DFT code's match a calculation with all the electrons."}, "notes": ["A Bader charge is not an oxidation state: in a salt it's usually smaller, and in an alloy it also counts how the atoms share the space.", "Our own script averages the atoms' charges, and gives any maximum of the density on a bond between two like atoms of a non-metal or metalloid to those atoms.", "Electrons between the atoms, as in an electride, count as an atom's unless the density has a maximum there.", "The values leave out spin–orbit coupling."], "caution": "The crystal's structure or ground state is in some doubt; see the notes after the results.", "structure": {"cell": {"a": 5.21, "c": 9.455}, "sites": [["Cu", "2b", 0, 0, 0], ["Sb", "2c", "1/3", "2/3", 0.25], ["Te", "2d", "2/3", "1/3", 0.25], ["O", "12i", 0.0079, 0.3694, 0.6366]], "relaxed_in": "r²SCAN+U (U = 3 eV on Cu)", "starting_structure": "a calculated one from the Alexandria database"}, "values": {"mean_charges_e": {"Cu": 0.86, "Sb": 3.01, "Te": 3.34, "O": -1.2}, "mean_basin_volumes_Å3": {"Cu": 12.5, "Sb": 9.3, "Te": 8.9, "O": 13.4}}, "ground_state": {"method": "r²SCAN+U", "program": "our DFT code", "energy_above_hull_meV_per_atom": 104, "magnetic_order": "none"}, "notes_on_the_results": {"notes": ["The remaining notes are on the crystal's structure and ground state.", "The crystal comes out as a metal with its U, which suits insulators: a U favours moments, and an order of charges or orbitals that would open a gap can be missed."]}, "run_times": {"this_property": ["Our DFT code, r²SCAN+U single point with Bader charges (18 atoms, 600 k-points): 18 s on 16 vCPUs (AMD EPYC)."]}}